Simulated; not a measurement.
{"formula": "RbCaIBr2", "space_group": "P4mm", "property": "relaxed structure and formation energy", "method": {"name": "r²SCAN+rVV10", "program": "dft"}, "notes": ["A learned potential took the relaxation's first steps, and DFT finished it. No distortion of lower symmetry was looked for, except any that an order of spins or orbitals brings, so the crystal may be unstable against one.", "The values with spin–orbit coupling rest on a further run, with no atom moved. All the others leave it out.", "The hull is built from a list of measured and predicted phases of these elements, in the same method. Most of those were relaxed by a learned potential and then loosely by DFT, which in a few left the potential's cell as it was.", "The formation energy is relative to bcc Rb, fcc Ca, solid I₂ and solid Br₂.", "Our list of phases has no other structure of this formula, so none was compared.", "The gap of a halide in r²SCAN+rVV10 is typically 25 to 35% too narrow, by our tests.", "With spin–orbit coupling a gap in r²SCAN+rVV10 is usually too narrow, so it needn't be nearer the real one than the gap without."], "values": {"formation_energy_eV_per_atom": -2.04, "energy_above_hull_meV_per_atom": 46, "cohesive_energy_eV_per_atom": 3.53, "band_gap_eV": 4.58, "gap_is_direct": false, "least_direct_gap_eV": 4.77, "density_g_per_cm3": 3.48, "volume_Å3_per_atom": 39.36, "magnetic_order": "none", "formation_energy_with_spin_orbit_eV_per_atom": -2.032, "band_gap_with_spin_orbit_eV": 4.37, "least_direct_gap_with_spin_orbit_eV": 4.53, "dimensions_of_bonding": 3, "is_polar": true, "nearest_neighbours_Å": {"Ca–Br": 2.82, "Ca–I": 3.07, "Rb–Br": 3.66}, "neighbours": {"Rb": "4 Br at 3.66 Å and 4 I at 4.03 Å", "Ca": "4 Br at 2.82 Å and 2 I at 3.07 and 3.14 Å [CaBr₄I₂ octahedron, angles 87 to 93°]", "I": "2 Ca at 3.07 and 3.14 Å (180° apart) and 4 Rb at 4.03 Å", "Br": "2 Ca at 2.82 Å (174° apart) and 2 Rb at 3.66 Å"}, "lowest_mixture_of_other_formulas": [{"formula": "RbCaBr3", "space_group": "Cmcm", "share_of_atoms": 0.667, "formation_energy_eV_per_atom": -2.219, "structure_is_by_analogy": true}, {"formula": "RbCaI3", "space_group": "Pnma", "share_of_atoms": 0.333, "formation_energy_eV_per_atom": -1.82, "structure_is_from": "the Materials Project"}], "energy_above_that_mixture_meV_per_atom": 46}, "structure": {"cell": {"a": 5.627, "c": 6.216}, "sites": [["Rb", "1a", 0, 0, 0], ["Ca", "1b", 0.5, 0.5, 0.4], ["I", "1b", 0.5, 0.5, 0.8943], ["Br", "2c", 0.5, 0, 0.3755]], "relaxed_in": "r²SCAN+rVV10", "before_relaxation": {"source": "a calculated one, made by putting other elements into a structure from the Materials Project or the Crystallography Open Database and relaxing it with the learned potential PET-OMat", "space_group": "P4mm", "cell": {"a": 5.738, "c": 6.352}, "sites": [["Rb", "1a", 0, 0, 0], ["Ca", "1b", 0.5, 0.5, 0.3778], ["I", "1b", 0.5, 0.5, 0.8711], ["Br", "2c", 0.5, 0, 0.353]]}}, "notes_on_the_results": {"notes": ["Through its 2 I and 4 Br, Ca shares corners with 6 Ca (Ca–Br/I–Ca 174 to 180°). That count leaves out Rb.", "No moments survive from a start with parallel spins.", "The band gap is indirect, from A to Γ. The least direct gap lies at Γ."], "on_the_method": {"known_error": "On compounds with a large volume per atom in our tests, it missed measured formation enthalpies by 0.06 eV per atom and volumes by 1.7% on average. Its competing phases and elements may have used any of our builds. Put on one zero, their energies agreed within 0.13 meV per atom in nine of ten, but about one magnetic run in fifty ended in another state."}}, "run_times": {"relaxation_and_ground_state": ["The learned potential PET-MAD, first guess at the structure, which DFT may not use (5 atoms): 16 s on 4 vCPUs (AMD EPYC).", "r²SCAN+rVV10 single point, 2 runs (5 atoms): 4 s (36 k-points) and 17 s (48 k-points, spin-polarised) on 4 vCPUs (Intel Xeon).", "r²SCAN+rVV10 relaxation, 2 runs (5 atoms): 10 s (192 k-points, 2 steps) and 14 s (48 k-points, 6 steps) on 4 vCPUs (Intel Xeon 6975P-C).", "r²SCAN+rVV10 single point with band energies, 2 runs (5 atoms, 48 k-points): 9 s (bands at 17 k-points) and 11 s (bands at 40 k-points) on 4 vCPUs (Intel Xeon Platinum 8488C).", "r²SCAN+rVV10+SOC single point with band energies (5 atoms, 36 k-points, bands at 10 k-points): 14 s on 4 vCPUs (Intel Xeon 6975P-C).", "r²SCAN+rVV10+SOC single point with band energies (5 atoms, 36 k-points, with a search for the band edges over many further k-points): 3 s on one H100 GPU.", "Together these used 6.3 vCPU-minutes and 3 s of an H100."]}}